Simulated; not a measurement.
{"formula": "Rh5Ir2Pt", "space_group": "I4/mmm", "property": "plasma frequency and Fermi velocity", "method": {"name": "r²SCAN", "program": "The DFT code and BoltzTraP2 26.3.1", "known_error": "In our tests on 28 metals, its plasma frequencies missed the measured ones by 13% in the median and were mostly too high, most of all in the magnets Fe and FeSn, at 1.7 and 2.6 times the measured."}, "notes": ["BoltzTraP2 interpolated the bands from 9198 irreducible k-points. The sums over the Fermi surface are at 300 K, without spin–orbit coupling. The plasma frequency is Drude's, unscreened. All electrons are taken to have one mean free path λ, which isn't calculated. Correlations that make electrons heavier are left out."], "values": {"plasma_frequency_eV": 7.79, "rms_fermi_velocity_1e5_m_per_s": 5.46, "resistivity_times_mean_free_path_1e-16_ohm_m2": 4.74, "lowest_plasma_frequency_eV": 7.18, "highest_plasma_frequency_eV": 8.08, "resistivity_times_mean_free_path_along_best_axis_1e-16_ohm_m2": 4.42, "resistivity_times_mean_free_path_along_worst_axis_1e-16_ohm_m2": 5.53}, "structure": {"cell": {"a": 3.825, "c": 15.341}, "sites": [["Rh", "2a", 0, 0, 0], ["Rh", "8g", 0, 0.5, 0.1276], ["Ir", "4e", 0, 0, 0.2506], ["Pt", "2b", 0, 0, 0.5]], "relaxed_in": "r²SCAN", "starting_structure": "a calculated one from the Alexandria database"}, "ground_state": {"method": "r²SCAN", "program": "dft", "energy_above_hull_meV_per_atom": 1, "magnetic_order": "none"}, "notes_on_the_results": {"notes": ["The plasma frequency is 8.08 eV in the ab plane and 7.18 along c, with a root mean square of 7.79. On their own k-mesh, these sums have 1.09 states per eV and atom at the Fermi level.", "The resistivity times λ is 4.42 × 10⁻¹⁶ Ω m² in the ab plane and 5.53 along c, with a harmonic mean of 4.74."]}, "run_times": {"this_property": ["r²SCAN single point with band energies, 2 runs (8 atoms, 400 k-points): 11 s (bands at 72 k-points) and 17 s (bands at 161 k-points) on 4 vCPUs (AMD EPYC).", "r²SCAN single point with band energies, 21 runs (8 atoms, 400 k-points): from 11 s (bands at 533 k-points) to 19 s (bands at 789 k-points) on 16 vCPUs (AMD EPYC), summing to 5.2 min.", "BoltzTraP2, band interpolation and Boltzmann transport, 5 runs (8 atoms): from 11 s (12 bands, 72 irreducible k-points) to 1.9 min (14 bands, 3,159 irreducible k-points) on 4 vCPUs (AMD EPYC), summing to 3.0 min.", "BoltzTraP2, band interpolation and Boltzmann transport (8 atoms, 14 bands, 9,198 irreducible k-points): 12 min on 32 vCPUs (AMD EPYC).", "Together these used 7.8 vCPU-hours."]}}